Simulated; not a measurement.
{"formula": "MnNbF6", "space_group": "Fm-3m", "property": "vacancy", "of": {"defect": "Nb vacancy", "charge": 0}, "method": {"name": "r²SCAN+U (U = 1.7 eV on Mn) supercell, relaxed in a fixed cell", "program": "dft", "known_error": ""}, "notes": ["Only the neutral defect was calculated, though in a crystal with a gap a charged one may cost less.", "The remaining notes are on the crystal's structure and ground state.", "r²SCAN+U can choose the wrong magnetic order, or give one to a crystal that really has none."], "caution": "The crystal's structure or ground state is in some doubt; see the notes after the results.", "values": {"formation_energy_with_its_atom_put_in_its_element_eV": null, "element_as": null, "change_of_net_moment_muB": null}, "structure": {"cell": {"a": 8.183}, "sites": [["Mn", "4a", 0, 0, 0], ["Nb", "4b", 0.5, 0.5, 0.5], ["F", "24e", 0.2576, 0, 0]], "relaxed_in": "r²SCAN+U (U = 1.7 eV on Mn)", "starting_structure": "a calculated one from the Materials Cloud three-dimensional crystals database, as copied in the data set Massive Atomic Diversity"}, "ground_state": {"method": "r²SCAN+U", "program": "dft", "energy_above_hull_meV_per_atom": 7, "magnetic_order": "antiferromagnetic"}, "notes_on_the_results": {"notes": ["Its energy isn't settled. Of the 27 atoms over 5.8 Å away, it moves 2 by more than the 0.5 Å that is allowed. The largest such move is F's 0.61 Å, so the supercell may be too small for it, or the crystal unstable. It changes the moments of atoms over 5.8 Å away by up to 0.7 μB, so the supercell has left the crystal's magnetic state. In a supercell of 64 atoms that repeats every 11.6 Å, the calculation gave 2.36 eV for the vacancy, against bcc Nb (space group Im-3m). That is after 0.24 eV was taken off, by an estimate, for electrons or holes that crowd the bands. Relaxed again without the vacancy, the supercell stays 0.19 eV above the undistorted crystal, so the vacancy is set against the undistorted one, with only 0.05 eV taken off for that. The cell's net moment changed by 3.00 μB. A lone vacancy's energy in this crystal may be very different, so nothing here counts as a value. A learned potential (PET-OMat) finds the crystal itself ready to distort, which may be its own error, so DFT started from the undistorted crystal. There was no general search for other minima, and one may be lower. Five further starting structures for DFT had a new bond or two between the vacancy's anions, or one anion moved into the empty site. One of the first kind gave the lowest form, though those anions moved apart again.", "The remaining notes are on the crystal's structure and ground state.", "The crystal lies 7 meV per atom above another structure of this formula, a measured one (COD 1507759) in space group R-3.", "In its magnetic order, a distortion strains the crystal by up to 0.2% and shifts atoms by up to 0.05 Å, which is averaged out in the structure that is given.", "The crystal has moments on Nb, which has no U, and in our tests on such compounds the gap in r²SCAN+U was typically a third of HSE06's."]}, "run_times": {"this_property": ["The learned potential PET-OMat, relaxations of a supercell with a vacancy (63 atoms, 1 defect position): 78 s on 16 vCPUs (Intel Xeon).", "r²SCAN+U relaxation in a fixed cell, 19 runs (2×2×2 k-mesh, spin-polarised): from 99 s (63 atoms, 12 steps) to 16 min (63 atoms, 50 steps) on 16 vCPUs (AMD EPYC), summing to 2.2 h.", "r²SCAN+U single point (16 atoms, 32 k-points, spin-polarised): 15 s on 4 vCPUs (Intel Xeon).", "r²SCAN+U single point, 4 runs (spin-polarised): from 11 s (16 atoms, 300 k-points) to 8.4 min (63 atoms, 75 k-points) on 16 vCPUs (AMD EPYC), summing to 17 min.", "Together these used 40 vCPU-hours.", "Its runs, timed or not, include those on the perfect crystal, but not any shared ones behind its element's energy."]}}